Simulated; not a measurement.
{"formula": "HgCd2O3", "space_group": "R-3m", "property": "point defect", "of": {"defect": "interstitial O"}, "method": {"name": "HSE06 supercell at one k-point, with the atoms held where r²SCAN left them after a search in PBEsol, and corrected for its size", "program": "VASP 6.6.1, with our DFT code for the band gap and the permittivities, and pydefect 0.10.1 for the correction", "known_error": "This sort of defect wasn't checked systematically, but donors' levels deeper than 0.1 eV were 0.3 eV from measured ones on average, and anion vacancies' 0.5 eV."}, "notes": ["Charges from +2 to −2 were calculated, in a supercell of 54 atoms whose images lie 10.3 Å apart. There, at one mean-value k-point, away from Γ, VASP relaxed 18 defect structures with PBEsol, and then, with r²SCAN, the best at each charge that the defect held. A relaxation stops, often at its first step in the second functional, once it is predicted to gain under 4 meV more in the first or 8 meV in the second, and that gain is counted. One that runs out of steps may have up to 50 meV left. The size correction (after Kumagai and Oba) uses a static permittivity of 11.8 to 12.6 by axis.", "Each charge's spin was chosen at a k-point that splits degenerate levels, and in PBEsol unless another came close there, so a higher one may be the true one. Only its likeliest places were calculated, so a lower one may have been missed. Only the nearest neighbours are listed, so longer bonds may be left out.", "The remaining notes are on the crystal's structure and ground state.", "The gap of an oxide of Zn, Cd, In or tetravalent Sn in r²SCAN is often half the real one."], "caution": "Some of these results are doubtful; see the notes after them.", "values": {"host_band_gap_eV": 1.31, "stable_charges": [1, 0], "transition_levels": [{"charges": "+1/0", "above_valence_band_eV": 0.54, "below_conduction_band_eV": 0.78}]}, "structure": {"cell": {"a": 3.42, "c": 26.827}, "sites": [["Hg", "3a", 0, 0, 0], ["Cd", "6c", 0, 0, 0.2161], ["O", "3b", 0, 0, 0.5], ["O", "6c", 0, 0, 0.0736]], "relaxed_in": "r²SCAN", "starting_structure": "a calculated one from the Alexandria database"}, "ground_state": {"method": "r²SCAN", "program": "our DFT code", "energy_above_hull_meV_per_atom": 7, "magnetic_order": "none"}, "notes_on_the_results": {"notes": ["VASP then ran HSE06 on four of the defect's structures and on the perfect cell, with the atoms held. Those are the states that were stable in r²SCAN or might become so, and the hybrid hasn't tested any other charge. The valence-band top is the perfect cell's highest level, moved by r²SCAN's step from its k-point to the true top, and the gap of 1.3 eV is HSE06's by our DFT code. These values leave out spin–orbit coupling, which widens the ground state's gap by 0.03 eV.", "As the Fermi level rises through the gap, the defect's charge goes from +1 to 0. (+1/0) lies 0.54 eV above the valence-band top and 0.78 eV below the conduction-band bottom. No negative state was found to be stable in the gap.", "Counting from the valence-band top, the study from r²SCAN's energies, in the same gap, has (+2/+1) at 0.04 eV; (+1/0) at 0.75 eV. Not all of that study's levels are settled.", "At a charge of 0, it has 1 O at 1.48 Å, and one O atom has moved 0.7 Å away from it. At a charge of +1, with one unpaired electron and 70% of the atoms' spin on two O, it has 1 O at 1.36 Å.", "At a charge of +1, HSE06 leaves a force of 1.5 eV/Å, net of any in the perfect cell, on an atom, so that state might gain up to some tenths of an eV by relaxing."]}, "run_times": {"this_property": ["Our DFT code, r²SCAN single point (6 atoms, 98 k-points): 15 s on 4 vCPUs (Intel Xeon).", "Our DFT code, HSE06 single point with band energies, 2 runs (6 atoms, 169 k-points): 24 s (bands at 1 k-point) and 40 s (bands at 3 k-points) on 16 vCPUs (AMD EPYC).", "Our DFT code, r²SCAN single point with band energies (6 atoms, 432 k-points, bands at 4 k-points): 6 s on 4 vCPUs (AMD EPYC).", "Our DFT code, r²SCAN DFPT Γ-point phonons, permittivity and Born charges with their ground state (6 atoms, 512 k-points, 1,352-point k-mesh for the density and further k-points of its own for the field's response): 15 min on 4 vCPUs (Intel Xeon Platinum 8488C).", "pydefect, finite-size charge corrections, 20 runs: 2 s each on 4 vCPUs, summing to 40 s.", "Its runs, timed or not, include those on the perfect crystal, and the semilocal search for the defect's structures."]}}